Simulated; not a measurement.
{"formula": "KInGa2Cl8", "space_group": "P-3m1", "property": "spin–orbit splittings at the band edges", "method": {"name": "r²SCAN with spin–orbit coupling", "program": "dft", "known_error": "In our tests on 11 semiconductors with no atom heavier than tellurium, r²SCAN's split-off energies were typically 5% under the measured ones (in Carrier and Wei, arXiv:cond-mat/0403409), while its gaps are usually too narrow, and its spin splittings have had only one test against measurement (Sakano et al., arXiv:1205.3005)."}, "notes": ["The bands, and so the gap, were made self-consistent with spin–orbit coupling, with no atom moved.", "The crystal has an inversion, which with time reversal keeps every level twofold, so no band's spins are split.", "The remaining notes are on the crystal's structure and ground state.", "The gap of a halide in r²SCAN+rVV10 is typically 25 to 35% too narrow, by our tests."], "values": {"r²SCAN_gap_without_the_coupling_eV": 3.94, "r²SCAN_gap_with_the_coupling_eV": 3.93, "valence_top_at": "H", "conduction_bottom_at": "A", "valence_spin_splitting_meV": 0, "valence_spin_splitting_coefficient_α_eV_Å": 0, "conduction_spin_splitting_meV": 0, "conduction_spin_splitting_coefficient_α_eV_Å": 0}, "structure": {"cell": {"a": 7.087, "c": 9.698}, "sites": [["K", "1a", 0, 0, 0], ["In", "1b", 0, 0, 0.5], ["Ga", "2d", "1/3", "2/3", 0.3234], ["Cl", "2d", "1/3", "2/3", 0.5455], ["Cl", "6i", 0.167, 0.833, 0.2417]], "relaxed_in": "r²SCAN+rVV10", "starting_structure": "a calculated one from the Alexandria database"}, "ground_state": {"method": "r²SCAN+rVV10", "program": "dft", "energy_above_hull_meV_per_atom": 58, "magnetic_order": "none"}, "notes_on_the_results": {"notes": ["Without the coupling, neither edge is a threefold level that lies clear of the other bands, so no split-off energy is given."]}, "run_times": {"this_property": ["r²SCAN single point, 2 runs (12 atoms): 10 s (36 k-points) and 18 s (108 k-points) on 4 vCPUs (Intel Xeon).", "r²SCAN single point with band energies, 2 runs (12 atoms, 36 k-points): 12 s (bands at 12 k-points) and 21 s (bands at 25 k-points) on 4 vCPUs (Intel Xeon).", "r²SCAN+SOC single point with band energies (12 atoms, 36 k-points, with a search for the band edges over many further k-points): 19 s on 16 vCPUs (Intel Xeon).", "Together these used 9.1 vCPU-minutes."]}}